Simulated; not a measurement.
{"title": "The residual resistivity of Ta2N (anti-CdI2 type) with vacancies on sites of Ta, 3.0 for each 100 of all its sites, which is 5% of its Ta sites", "composition, at.%": {"Ta": 65.6, "N": 34.4}, "the perfect crystal": "Ta2N (anti-CdI2 type), P-3m1 (164)", "series": ["The residual resistivity of Ta2N (anti-CdI2 type) with vacancies on sites of Ta", "The residual resistivity of Ta2N (anti-CdI2 type) with defects, about 3 for each 100 of all the crystal's sites", "The residual resistivity of nitrides with vacancies on sites of the other element, about 3 for each 100 of all the crystal's sites"], "method": "The Kubo–Greenwood formula, summed by our own script on the levels and velocities of plane-wave PAW DFT in VASP 6.6.1, in r²SCAN, PBEsol and LDA, all on structures that PBEsol relaxed at 520 eV on 2×2×2 k-points. Each method has one self-consistent run on each cell, on 8 other inequivalent k-points, at 400 eV, with a Gaussian smearing of 0.1 eV and the PBE PAW datasets N and Ta. The runs have no spin, and no moments were tried. A periodic cell conducts perfectly by itself, so each one's conductivity, as a mean over directions, was summed with an added scattering rate η of 0.1 to 0.5 eV (a Lorentzian's half width), and fitted to 1/(ρ + aη) + cη. The result is the cells' mean ρ, and the extrapolation is our own. The atoms are at rest, so it leaves out phonons, as well as grain boundaries, surfaces, spin–orbit coupling and localisation beyond the cell.", "structures found by": "Three supercells of different shapes each had 132 Ta and 66 N sites. In each, 6 random Ta atoms were taken out. Each cell was shaken and relaxed on the learned potential PET-MAD, and PBEsol then relaxed its atoms and its cell. The disorder is frozen in, and wasn't annealed. We didn't calculate whether the crystal would hold so much, or would hold it in this form, so a real film may instead have other defects, clusters or a second phase.", "our tests": "We compared about 680 of our results with about 3 defects for each 100 sites, in PBEsol, with the dilute limit by another method and program, which they needn't match exactly. In hosts with ample carriers, about 530 defects with no spin gave a median of 0.99 times that limit, with four fifths between 0.78 and 1.22 times, and all between 0.3 and 2.5. Another 70 weak scatterers, whose limit is under 5 µΩ·cm, gave 0.8 to 2.3 times, and 34 that were run with spin 0.2 to 1.9. In semimetals and other hosts with few carriers, 46 gave 0.1 to 3.3 times. That leaves out the cases that we call unresolved and ten whose guests lay in another place, and no larger amount was compared. The functionals share these errors, so their spread is no bound on them.", "lab check": "This method narrowly passed its lab check on crystals. r²SCAN (or PBEsol, for three with moments) was off by a factor of 1.32 on average, where our limit for passing is 1.35, against the measured residual resistivities of 21 crystals with 2 to 26% of vacancies or solutes. It gave 0.6 to 1.3 times the measured value, but 3.5 times for one nitride whose perfect crystal is unstable. It put in the right order all ten pairs that differ only in amount, and whose measured values differ by over 20%. None had interstitials or exchanged atoms, and none was of NiAl, TiN, Ru, Mo, Rh or Ir.", "results": {"r²SCAN": {"the residual resistivity, in µΩ·cm": 57.8, "the same from each cell alone, µΩ·cm": [53.4, 60.2, 59.7], "the same from η of 0.2 to 0.6 eV, µΩ·cm": 60.9, "the same for the perfect crystal, which should give zero, µΩ·cm": 1.1, "states at the Fermi level, per eV and atom": 0.38, "the perfect crystal's states there": 0.37}, "PBEsol": {"the residual resistivity, in µΩ·cm": 59.8, "the same from each cell alone, µΩ·cm": [53.7, 64.7, 60.8], "the same from η of 0.2 to 0.6 eV, µΩ·cm": 63.0, "the same for the perfect crystal, which should give zero, µΩ·cm": 1.0, "states at the Fermi level, per eV and atom": 0.4, "the perfect crystal's states there": 0.37}, "LDA": {"the residual resistivity, in µΩ·cm": 60.2, "the same from each cell alone, µΩ·cm": [54.1, 65.5, 60.9], "the same from η of 0.2 to 0.6 eV, µΩ·cm": 63.4, "the same for the perfect crystal, which should give zero, µΩ·cm": 1.0, "states at the Fermi level, per eV and atom": 0.4, "the perfect crystal's states there": 0.38}}, "the methods' range, as % of their mean": 4, "the resistivity over the number of defects for each 100 of all the sites, µΩ·cm": {"r²SCAN": 19, "PBEsol": 20, "LDA": 20}, "each element's rough share of the states at the Fermi level within the atoms' spheres, in r²SCAN, %": {"Ta": 94, "N": 6}, "the relaxed cells, in PBEsol": {"density, g/cm³": 15.2, "the perfect crystal's density, g/cm³": 15.8, "swelling over the perfect crystal with as many sites, % by volume (unsure by 0.5 points or more)": -1.0, "the largest principal strain of any cell against the perfect crystal, at equal volumes, % (unsure by up to 2 points)": 0.6, "rms move of the atoms from their sites, Å": 0.05, "shortest and typical distance from an atom of the first element to the nearest of the second, Å": {"N–N": [2.94, 3.04], "N–Ta": [2.03, 2.14], "Ta–Ta": [2.86, 2.93]}}, "the first cell": {"vectors, Å": [[6.131, -5.305, 9.628], [9.195, 10.617, 0.005], [-7.664, 7.968, 9.635]], "atoms, Å": [["N", -7.62, 7.96, 9.64], ["N", -1.55, 2.65, 4.83], ["N", -1.53, 2.67, 9.65], ["N", -1.51, 2.67, 14.46], ["N", -3.05, 5.31, 9.62], ["N", -3.06, 5.31, 14.46], ["N", -4.59, 7.99, 9.63], ["N", 4.6, -2.65, 9.62], ["N", 3.05, -0.01, 4.82], ["N", 3.07, 0.0, 9.62], ["N", 3.07, 0.03, 14.46], ["N", 1.53, 2.65, 4.81], ["N", 1.51, 2.67, 9.64], ["N", 1.53, 2.64, 14.43], ["N", 0.0, 5.33, 4.83], ["N", -0.01, 5.31, 9.64], ["N", -0.02, 5.35, 14.43], ["N", -1.53, 7.99, 9.63], ["N", -1.5, 7.95, 14.47], ["N", -3.03, 10.61, 9.66], ["N", 7.71, -2.63, 9.62], ["N", 6.13, 0.0, 9.62], ["N", 4.61, 2.65, 4.78], ["N", 4.6, 2.67, 9.62], ["N", 4.57, 2.71, 14.48], ["N", 3.08, 5.35, 4.82], ["N", 3.06, 5.33, 9.63], ["N", 3.07, 5.3, 14.39], ["N", 1.53, 7.99, 4.83], ["N", 1.53, 7.99, 9.65], ["N", 1.51, 7.96, 14.43], ["N", -0.01, 10.61, 9.63], ["N", -1.52, 13.28, 9.66], ["N", 9.21, -0.02, 9.63], ["N", 0.01, 10.61, 14.44], ["N", 7.65, 2.66, 9.62], ["N", 6.13, 5.32, 4.81], ["N", 6.12, 5.31, 9.62], ["N", 6.09, 5.32, 14.49], ["N", 4.6, 7.95, 4.79], ["N", 4.57, 7.98, 9.64], ["N", 4.61, 7.98, 14.44], ["N", 3.04, 10.63, 4.81], ["N", 3.05, 10.64, 9.67], ["N", 3.06, 10.61, 14.45], ["N", 1.55, 13.29, 9.65], ["N", 0.02, 15.9, 9.66], ["N", 10.75, 2.61, 9.64], ["N", 9.2, 5.28, 4.82], ["N", 9.19, 5.31, 9.64], ["N", 7.64, 7.98, 4.83], ["N", 7.64, 7.97, 9.61], ["N", 7.65, 7.95, 14.48], ["N", 6.14, 10.6, 4.79], ["N", 6.12, 10.61, 9.64], ["N", 6.14, 10.62, 14.48], ["N", 4.59, 13.25, 4.83], ["N", 4.59, 13.28, 9.66], ["N", 4.6, 13.27, 14.45], ["N", 3.08, 15.94, 9.67], ["N", 12.27, 5.3, 9.65], ["N", 10.72, 7.95, 4.81], ["N", 10.73, 7.95, 9.63], ["N", 9.17, 10.59, 4.81], ["N", 9.2, 10.62, 9.63], ["N", 9.2, 10.63, 14.47], ["Ta", 0.02, 1.77, 1.21], ["Ta", 1.53, 0.87, 3.57], ["Ta", -1.54, 4.43, 6.04], ["Ta", -0.02, 3.55, 8.39], ["Ta", -1.56, 4.47, 10.87], ["Ta", 0.05, 3.56, 13.26], ["Ta", -1.48, 4.45, 15.66], ["Ta", -0.03, 3.57, 18.01], ["Ta", -1.54, 6.21, 13.16], ["Ta", 4.59, -0.89, 6.04], ["Ta", 6.14, -1.78, 8.38], ["Ta", -4.56, 9.71, 10.87], ["Ta", 4.58, 0.88, 3.59], ["Ta", 4.6, -0.89, 10.87], ["Ta", 0.0, 3.56, 3.6], ["Ta", 3.06, 1.76, 6.03], ["Ta", 4.61, 0.88, 8.38], ["Ta", 3.06, 1.77, 10.85], ["Ta", 4.59, 0.92, 13.23], ["Ta", 3.02, 1.82, 15.68], ["Ta", -1.55, 6.21, 8.44], ["Ta", 1.53, 4.44, 6.04], ["Ta", 3.05, 3.56, 8.41], ["Ta", 1.53, 4.44, 10.87], ["Ta", 3.03, 3.53, 13.23], ["Ta", -3.03, 8.83, 8.43], ["Ta", -0.02, 7.11, 6.05], ["Ta", 1.51, 6.2, 8.42], ["Ta", -0.06, 7.1, 10.85], ["Ta", 1.59, 6.18, 13.28], ["Ta", 0.02, 7.07, 15.63], ["Ta", 1.58, 6.19, 18.05], ["Ta", -1.51, 9.72, 10.84], ["Ta", -0.03, 8.86, 13.16], ["Ta", 6.14, 1.78, 6.03], ["Ta", 7.68, 0.88, 8.38], ["Ta", 4.65, 4.42, 1.23], ["Ta", 6.09, 3.57, 3.61], ["Ta", 7.68, -0.89, 10.85], ["Ta", 3.03, 3.56, 3.58], ["Ta", 6.13, 1.77, 10.86], ["Ta", 1.54, 6.22, 3.6], ["Ta", 4.57, 4.41, 6.05], ["Ta", 6.13, 3.54, 8.37], ["Ta", 4.59, 4.43, 10.87], ["Ta", 6.11, 3.58, 13.24], ["Ta", 4.46, 4.52, 15.67], ["Ta", 0.04, 8.83, 8.36], ["Ta", 3.1, 7.13, 6.04], ["Ta", 4.59, 6.21, 8.38], ["Ta", 3.03, 7.1, 10.86], ["Ta", 4.59, 6.24, 13.23], ["Ta", -1.49, 11.51, 8.44], ["Ta", 1.55, 9.77, 6.04], ["Ta", 3.04, 8.87, 8.41], ["Ta", 1.49, 9.79, 10.86], ["Ta", 3.07, 8.8, 13.26], ["Ta", 1.54, 9.68, 15.67], ["Ta", 3.06, 8.87, 18.0], ["Ta", 1.59, 11.49, 13.25], ["Ta", 6.09, 7.04, 1.22], ["Ta", 9.17, 1.77, 10.86], ["Ta", 4.65, 6.16, 3.56], ["Ta", 7.65, 4.45, 5.99], ["Ta", 9.2, 3.55, 8.41], ["Ta", 7.65, 4.43, 10.86], ["Ta", 3.09, 8.87, 3.62], ["Ta", 6.12, 7.09, 6.0], ["Ta", 7.68, 6.19, 8.4], ["Ta", 6.11, 7.09, 10.84], ["Ta", 7.62, 6.22, 13.2], ["Ta", 6.07, 7.1, 15.68], ["Ta", 1.53, 11.53, 8.44], ["Ta", 6.13, 8.85, 8.39], ["Ta", 4.58, 9.74, 10.88], ["Ta", 6.17, 8.89, 13.21], ["Ta", 4.58, 9.69, 15.68], ["Ta", 0.01, 14.11, 8.45], ["Ta", 3.08, 12.34, 6.05], ["Ta", 4.58, 11.53, 8.41], ["Ta", 3.02, 12.42, 10.88], ["Ta", 4.63, 11.5, 13.23], ["Ta", 3.09, 12.36, 15.72], ["Ta", 12.29, 3.52, 8.44], ["Ta", 1.61, 15.03, 10.86], ["Ta", 3.0, 14.13, 13.23], ["Ta", 7.68, 9.71, 1.25], ["Ta", 9.12, 8.8, 3.6], ["Ta", 10.72, 4.43, 10.85], ["Ta", 6.12, 8.84, 3.62], ["Ta", 9.14, 7.05, 6.0], ["Ta", 10.74, 6.19, 8.4], ["Ta", 9.19, 7.08, 10.87], ["Ta", 4.59, 11.46, 3.62], ["Ta", 7.59, 9.76, 6.07], ["Ta", 9.21, 8.85, 8.4], ["Ta", 7.66, 9.74, 10.85], ["Ta", 9.19, 8.83, 13.23], ["Ta", 7.69, 9.73, 15.68], ["Ta", 3.1, 14.21, 8.39], ["Ta", 6.11, 12.32, 6.04], ["Ta", 7.65, 11.5, 8.41], ["Ta", 6.12, 12.39, 10.86], ["Ta", 7.68, 11.53, 13.23], ["Ta", 6.15, 12.38, 15.69], ["Ta", 7.67, 11.49, 18.06], ["Ta", 4.61, 15.03, 6.05], ["Ta", -3.06, 3.53, 8.39], ["Ta", 4.67, 15.09, 10.87], ["Ta", 6.14, 14.18, 13.22], ["Ta", 12.25, 7.07, 6.04], ["Ta", 13.79, 6.18, 8.42], ["Ta", -6.04, 7.11, 10.86], ["Ta", -4.63, 6.17, 13.23], ["Ta", 12.27, 7.07, 10.87], ["Ta", 7.7, 11.53, 3.56], ["Ta", 1.5, -0.9, 6.04], ["Ta", 3.08, -1.77, 8.39], ["Ta", 10.73, 9.73, 10.86], ["Ta", 3.06, -1.77, 13.23], ["Ta", 0.0, 1.76, 6.04], ["Ta", 1.53, 0.9, 8.4], ["Ta", -0.01, 1.78, 10.87], ["Ta", 1.53, 0.84, 13.19], ["Ta", 0.03, 1.82, 15.69], ["Ta", -4.56, 6.25, 8.45]]}, "run_times": ["relaxations with the learned potential PET-MAD, and not DFT, 4 runs (192 to 198 atoms): 18 to 35 s each on 4 vCPUs (Intel Xeon).", "PBEsol relaxation, in VASP, 4 runs (192 to 198 atoms): 1,944 to 2,111 s each on 32 vCPUs (AMD EPYC, Intel Xeon).", "r²SCAN single point with optical matrix elements, in VASP, 6 runs (192 to 198 atoms): 1,182 to 2,343 s each on 32 vCPUs (AMD EPYC, Intel Xeon).", "PBEsol single point with optical matrix elements, in VASP, 6 runs (192 to 198 atoms): 949 to 1,725 s each on 32 vCPUs (AMD EPYC, Intel Xeon).", "LDA single point with optical matrix elements, in VASP, 6 runs (192 to 198 atoms): 1,019 to 1,396 s each on 32 vCPUs (AMD EPYC, Intel Xeon)."]}